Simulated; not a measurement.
{"formula": "GaAl4Sb5", "space_group": "Imm2", "property": "point defect", "of": {"defect": "Mn on Ga's site"}, "method": {"name": "HSE06 supercell at one k-point, with the atoms held where r²SCAN+rVV10 left them after a search in PBEsol, and corrected for its size", "program": "VASP 6.6.1, with our DFT code for the band gap and the permittivities, and pydefect 0.10.1 for the correction", "known_error": "Twelve levels of V to Ni in five semiconductors, none an oxide or halide, lay 0.2 eV too near the valence band on average and up to 0.75."}, "notes": ["Charges from +4 to −2 were calculated, in a supercell of 50 atoms whose images lie 10.7 Å apart. There, at one mean-value k-point, away from Γ, VASP relaxed 36 defect structures with PBEsol, and then, with r²SCAN+rVV10, the best at each charge that the defect held. A relaxation stops, often at its first step in the second functional, once it is predicted to gain under 4 meV more in the first or 8 meV in the second, and that gain is counted. One that runs out of steps may have up to 50 meV left. The size correction (after Kumagai and Oba) uses a static permittivity of 12.2 to 12.3 by axis.", "Where Mn has a partly filled d or f shell, its levels are less sure, since its structures and spins are r²SCAN's, and a hybrid too can misplace such a shell.", "Only the nearest neighbours are listed, so longer bonds may be left out.", "The remaining notes are on the crystal's structure and ground state.", "The gap in r²SCAN+rVV10 is typically 20 to 30% too narrow, by our tests.", "With spin–orbit coupling a gap in r²SCAN+rVV10 is usually too narrow, so it needn't be nearer the real one than the gap without."], "caution": "Some of these results are doubtful; see the notes after them.", "values": {"host_band_gap_eV": 1.6, "stable_charges": [0, -1], "transition_levels": [{"charges": "0/-1", "above_valence_band_eV": null, "below_conduction_band_eV": null}]}, "structure": {"cell": {"a": 4.35, "b": 21.729, "c": 6.142}, "sites": [["Ga", "2a", 0, 0, 0], ["Al", "4d", 0, 0.1996, 0.0005], ["Al", "4d", 0, 0.4004, 0.0001], ["Sb", "2b", 0, 0.5, 0.7476], ["Sb", "4d", 0, 0.0994, 0.7503], ["Sb", "4d", 0, 0.2999, 0.7506]], "relaxed_in": "r²SCAN+rVV10", "starting_structure": "a calculated one from the Materials Project"}, "ground_state": {"method": "r²SCAN+rVV10", "program": "our DFT code", "energy_above_hull_meV_per_atom": 1, "magnetic_order": "none"}, "notes_on_the_results": {"notes": ["VASP then ran HSE06 on three of the defect's structures and on the perfect cell, with the atoms held. Those are the states that were stable in r²SCAN or might become so, and the hybrid hasn't tested any other charge. The valence-band top is the perfect cell's highest level, moved by r²SCAN's step from its k-point to the true top, and the gap of 1.6 eV is HSE06's by our DFT code. These values leave out spin–orbit coupling, which narrows the ground state's gap by 0.22 eV.", "A carrier is widely spread in the hybrid. In so small a cell its exchange with itself and the size correction then make its level too deep, so that isn't settled. In our tests such acceptors came out 0.15 to 0.35 eV deeper than measured.", "As the Fermi level rises through the gap, the defect's charge goes from 0 to −1. (0/−1) isn't settled, and came out 0.25 eV above the valence-band top and 1.35 eV below the conduction-band bottom. No positive state was found to be stable in the gap (though the crossing (+1/0) lies only 0.11 eV inside the valence band).", "Counting from the valence-band top, the study from r²SCAN+rVV10's energies, in the same gap, has (0/−1) at 0.22 eV.", "At a charge of 0, with four unpaired electrons and 88% of the atoms' spin on one Mn, it has 4 Sb at 2.67 Å, where Ga had 4 Sb at 2.65 Å. At a charge of −1, with five unpaired electrons and 96% of the atoms' spin on one Mn, it has 4 Sb at 2.68 Å, where Ga had 4 Sb at 2.65 Å.", "At a charge of 0 a carrier has a wide orbital, which in so small a cell gains up to 0.09 eV too much by exchange with itself, so it may be bound that much less."]}, "run_times": {"this_property": ["Our DFT code, r²SCAN single point, 2 runs (10 atoms): 7 s (36 k-points) and 18 s (200 k-points) on 4 vCPUs (Intel Xeon).", "Our DFT code, r²SCAN single point with band energies, 4 runs (10 atoms): from 9 s (36 k-points, bands at 10 k-points) to 20 s (36 k-points, bands at 62 k-points) on 4 vCPUs, summing to 60 s.", "Our DFT code, HSE06 single point with band energies (10 atoms, 64 k-points, bands at 3 k-points): 2.0 min on 16 vCPUs (AMD EPYC).", "Our DFT code, r²SCAN DFPT Γ-point phonons, permittivity and Born charges with their ground state (10 atoms, 64 k-points, 432-point k-mesh for the density and further k-points of its own for the field's response): 2.0 min on 16 vCPUs (AMD EPYC).", "pydefect, finite-size charge corrections, 36 runs: 2 to 3 s each on 4 vCPUs, summing to 81 s.", "Its runs, timed or not, include those on the perfect crystal, and the semilocal search for the defect's structures."]}}